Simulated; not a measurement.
{"property": "core-level binding energies and their shifts (XPS)", "surface": "bare TiN(100)", "species": "What this step leaves on the surface.", "step": "Dissociative adsorption, on bare TiN(100): SiH₂(NHtBu)₂ dissociates at its bond to NHtBu", "equation": "SiH₂(NHtBu)₂ → SiH₂(NHtBu)* + NHtBu*", "notation": "A star marks what is bound to the surface. NHtBu is tert-butylamido.", "molecules": ["SiH₂(NHtBu)₂, bis(tert-butylamino)silane (BTBAS)"], "structure_from": "r²SCAN+rVV10 in our DFT code relaxed it, after a search with a learned potential. In that functional the step's energy is -1.48 eV, where a negative one is downhill. That doesn't show that the step occurs, and the product may have lower forms.", "series": ["Core levels after a step on several surfaces: SiH₂(NHtBu)₂ dissociates at its bond to NHtBu, changing the surface", "Core levels after a step on bare TiN(100): SiH₂L₂ dissociates at its bond to L, changing the ligand L"], "slab": "The slab was cut from the bulk crystal, with 4 atomic layers. The lowest 2 are held at the bulk's places. Here its cell has 52 Ti, 54 N, Si, 22 H and 8 C in all, on 1.16 nm², which makes 0.86 of the added species per nm².", "definition": "A binding energy is the energy that takes one electron out of that atom's core shell, with the other electrons relaxed and the nuclei held, as in the main line of an X-ray photoelectron spectrum (XPS). It counts from the Fermi level. For a shift from a gas, the clean face's work function is added. A shift is this line less the other, so that a positive one is a higher binding energy. Its initial-state part is the change in the depth of the shell's Kohn–Sham level without a hole, and its final-state part is the rest, which is negative where the hole is better screened. Satellites, multiplets and vibrations are left out.", "method": "Plane-wave PAW DFT in VASP 6.6.1, in r²SCAN, RPBE and PBEsol, all on that one structure, with a cutoff of 450 eV, real-space projectors, Gaussian smearing of 0.15 eV, a Γ-centred 3×3 mesh, and the Coulomb kernel cut off across the vacuum. The PAW files are Ti_sv, N_GW, Si_GW, H and C. Each energy is the difference of two self-consistent total energies, with and without the hole (ΔSCF). The hole is spherical and has no spin, and the rest of the core is frozen. The runs have no spin. The electron goes to the Fermi level. Our own classical correction, for a charge and its mirror image with the calculated dipole, takes out the repulsion of the hole's periodic images. Charges are Bader's, from critic2, and count the hole's own. They're only a rough guide to a shift, since a hole makes its atom's basin swell, and the border between two atoms of one element moves easily. So a species' gain of Bader electrons overstates what the hole draws from the slab, most of all where its atom is bonded to the surface. A bond here is a distance within about 0.4 Å of the sum of two covalent radii. For H that is 0.3 Å, so a line's fragment may be named without an H that bridges to the surface.", "scale": "The calculation gives only differences, so each functional is made to match one measured line of each element, which no shift depends on: Si 2p3/2 at 107.1 eV in SiH4 gas (our estimate from the 107.3 eV that Ozaki et al., 2016 give for Si 2p, which we take for the doublet's centre); N 1s at 405.52 eV in NH3 gas (as given by Jana and Herbert, 2023); C 1s at 290.84 eV in CH4 gas (as given by Wang and Chong, 2025); Ti 2p3/2 at 453.8 eV from the Fermi level in titanium (as given by the X-Ray Data Booklet).", "known_errors": "Our lab check was on faces of metals, clean and with atoms or small molecules. r²SCAN missed 19 measured shifts of the substrate's own top atoms by 0.07 eV on average, or 20% of their mean size (RPBE by 0.06 eV and PBEsol by 0.06 eV), and by 0.1 at most, and had the right sign in 15 of the 15 of 0.2 eV or more. It missed 34 binding energies by 0.20 eV on average, or 0.05% (RPBE by 0.26 eV and PBEsol by 0.27 eV), and by 0.7 at most. In a change of those from one species or surface to another it missed by 0.29 eV, or 23% of the changes' mean size. That met our own marks. It had no case like this one, with such a species on this sort of substrate, so these values' errors may be larger. The scale of Ti is set in a metallic crystal, and carries over to other materials less well. On such scales r²SCAN's binding energies of gases were off from measurements by -0.1 to +0.1 eV for Sn, -1.2 to -0.3 eV for Ti, -1.1 to -0.3 eV for Cr, +0.3 to +0.4 eV for Fe and +0.2 to +0.9 eV for Co (at most 0.3%), and no other element was tested. A distance between such a line and another element's has that error too, and shifts between like compounds should be surer. On the molecules by which we chose the PAW files, r²SCAN's shifts differed on average from those of all-electron PySCF, whose whole core relaxes, by 0.18 eV for Si (7%; 6 molecules; 0.11 eV in the final-state part alone), 0.04 eV for N (1%; 8 molecules; 0.02 eV in the final-state part alone), 0.05 eV for C (1%; 10 molecules; 0.03 eV in the final-state part alone) and 0.09 eV for Ti (3%; 3 molecules; 0.10 eV in the final-state part alone). In tests on Al, Cu or Ru, a line moved by 0.02 eV on average and 0.07 at most with the holes twice as far apart, at the same coverage (6 holes, in PBEsol); by 0.01 eV on average and 0.02 at most with a finer k-mesh (6 holes, in PBEsol); by 0.04 eV on average and 0.14 at most with a cutoff of 600 eV and exact projectors (6 holes, in r²SCAN). At the top of a tall species the holes' distance moved one by 0.11 eV. No thicker slab of a metal was tested. No shift of a surface species from a free molecule was checked against measurements, and such a one also has the error of the face's vacuum level. The lines are for this coverage, and include the field of the species in the other cells. In three PBEsol tests outside metals, a quarter of the coverage moved a line by 0.14 to 0.37 eV, or 14 to 27% of the species' change to the vacuum level. A line also depends on its structure: bonds 0.02 Å shorter moved one molecule's Hf 4f by 0.22 eV.", "doubts_on_the_structure": ["The program warned of the electronic state or energy of the lowest product (density in vacuum)."], "substrate": {"about": "Its own lines are of a hole in a supercell of 128 atoms of the bulk crystal, at the slab's calculated lattice. The scales' crystals have lattices of their own, so even a pure metal's line can differ a little from the one that sets its scale.", "binding_energy_eV": {"Ti 2p3/2": {"r²SCAN": 454.73, "RPBE": 454.75, "PBEsol": 454.76}, "N 1s": {"r²SCAN": 397.22, "RPBE": 397.22, "PBEsol": 397.43}}, "clean_face's_work_function_eV": {"r²SCAN": 2.71, "RPBE": 2.63, "PBEsol": 2.91}, "work_function_with_the_species_in_r²SCAN_eV": 2.34}, "lines": [{"line": "Si 2p3/2", "atom": "Si1", "which_is": "Si in C4H12NSi, bonded to 2 H and N, and to N of the surface", "atoms_like_it_with_itself": 1, "bond_lengths_ang": {"H": [1.49, 1.52], "N": [1.76], "surface N": [1.71]}, "height_over_the_clean_face's_outermost_heavy_atom_ang": 1.9, "doubt": "With a hole in every cell the work function is under 2 eV, so the species probably draws too many electrons. In one such test, putting the holes twice as far apart cut those by 30%, and the line by 0.11 eV.", "binding_energy_eV": {"r²SCAN": 102.11, "RPBE": 101.97, "PBEsol": 101.89}, "shifts": [{"from": "free SiH2(NHtBu)2's Si bonded to 2 H and 2 N", "eV": {"r²SCAN": -1.45, "RPBE": -1.56, "PBEsol": -1.42}, "initial-state_part_in_r²SCAN_eV": 1.01, "final-state_part_in_r²SCAN_eV": -2.46}], "in_r²SCAN": {"bader_charge_without_and_with_the_hole_e": [2.81, 2.13], "species'_gain_of_bader_electrons_with_the_hole": 0.85, "correction_for_the_hole's_images_already_included_eV": -0.01}}, {"line": "N 1s", "atom": "N2", "which_is": "N in C4H10N, bonded to H and C, and to Ti of the surface", "atoms_like_it_with_itself": 1, "bond_lengths_ang": {"H": [1.02], "C": [1.46], "surface Ti": [1.97]}, "height_over_the_clean_face's_outermost_heavy_atom_ang": 2.1, "doubt": "With a hole in every cell the work function is under 2 eV, so the species probably draws too many electrons. In one such test, putting the holes twice as far apart cut those by 30%, and the line by 0.11 eV.", "binding_energy_eV": {"r²SCAN": 397.7, "RPBE": 397.64, "PBEsol": 397.72}, "shifts": [{"from": "the substrate's own line", "eV": {"r²SCAN": 0.48, "RPBE": 0.42, "PBEsol": 0.29}, "initial-state_part_in_r²SCAN_eV": -0.59, "final-state_part_in_r²SCAN_eV": 1.07}, {"from": "free SiH2(NHtBu)2's N bonded to H, C and Si", "eV": {"r²SCAN": -3.15, "RPBE": -3.22, "PBEsol": -3.04}, "initial-state_part_in_r²SCAN_eV": -0.59, "final-state_part_in_r²SCAN_eV": -2.56}], "in_r²SCAN": {"bader_charge_without_and_with_the_hole_e": [-1.27, -1.23], "species'_gain_of_bader_electrons_with_the_hole": 0.52, "correction_for_the_hole's_images_already_included_eV": -0.04}}, {"line": "C 1s", "atom": "C3", "which_is": "C in C4H10N, bonded to N and 3 C", "atoms_like_it_with_itself": 1, "bond_lengths_ang": {"N": [1.46], "C": [1.53, 1.54, 1.54]}, "height_over_the_clean_face's_outermost_heavy_atom_ang": 3.3, "doubt": "With a hole in every cell the work function is under 2 eV, so the species probably draws too many electrons. In one such test, putting the holes twice as far apart cut those by 30%, and the line by 0.11 eV.", "binding_energy_eV": {"r²SCAN": 286.99, "RPBE": 286.92, "PBEsol": 286.94}, "shifts": [{"from": "free SiH2(NHtBu)2's C bonded to N and 3 C", "eV": {"r²SCAN": -1.7, "RPBE": -1.78, "PBEsol": -1.67}, "initial-state_part_in_r²SCAN_eV": -0.02, "final-state_part_in_r²SCAN_eV": -1.68}], "in_r²SCAN": {"bader_charge_without_and_with_the_hole_e": [0.45, -0.64], "species'_gain_of_bader_electrons_with_the_hole": 0.49, "correction_for_the_hole's_images_already_included_eV": -0.08}}, {"line": "N 1s", "atom": "N4", "which_is": "N in C4H12NSi, bonded to H, C and Si, and to Ti of the surface", "atoms_like_it_with_itself": 1, "bond_lengths_ang": {"H": [1.02], "C": [1.49], "Si": [1.76], "surface Ti": [2.39]}, "height_over_the_clean_face's_outermost_heavy_atom_ang": 2.2, "doubt": "With a hole in every cell the work function is under 2 eV, so the species probably draws too many electrons. In one such test, putting the holes twice as far apart cut those by 30%, and the line by 0.11 eV.", "binding_energy_eV": {"r²SCAN": 399.82, "RPBE": 399.72, "PBEsol": 399.73}, "shifts": [{"from": "the substrate's own line", "eV": {"r²SCAN": 2.6, "RPBE": 2.5, "PBEsol": 2.3}, "initial-state_part_in_r²SCAN_eV": 1.16, "final-state_part_in_r²SCAN_eV": 1.44}, {"from": "free SiH2(NHtBu)2's N bonded to H, C and Si", "eV": {"r²SCAN": -1.03, "RPBE": -1.14, "PBEsol": -1.02}, "initial-state_part_in_r²SCAN_eV": 1.16, "final-state_part_in_r²SCAN_eV": -2.19}], "in_r²SCAN": {"bader_charge_without_and_with_the_hole_e": [-1.62, -1.44], "species'_gain_of_bader_electrons_with_the_hole": 0.55, "correction_for_the_hole's_images_already_included_eV": -0.02}}, {"line": "C 1s", "atom": "C5", "which_is": "C in C4H10N, bonded to 3 H and C", "atoms_like_it_with_itself": 3, "bond_lengths_ang": {"H": [1.09, 1.09, 1.09], "C": [1.54]}, "height_over_the_clean_face's_outermost_heavy_atom_ang": 3.8, "doubt": "With a hole in every cell the work function is under 2 eV, so the species probably draws too many electrons. In one such test, putting the holes twice as far apart cut those by 30%, and the line by 0.11 eV.", "binding_energy_eV": {"r²SCAN": 285.95, "RPBE": 285.85, "PBEsol": 285.8}, "shifts": [{"from": "free SiH2(NHtBu)2's C bonded to 3 H and C", "eV": {"r²SCAN": -1.51, "RPBE": -1.64, "PBEsol": -1.48}, "initial-state_part_in_r²SCAN_eV": 0.18, "final-state_part_in_r²SCAN_eV": -1.69}], "in_r²SCAN": {"bader_charge_without_and_with_the_hole_e": [0.06, -1.1], "species'_gain_of_bader_electrons_with_the_hole": 0.63, "range_of_the_like_atoms'_initial-state_shifts_from_this_one_eV": [-0.06, 0.2], "correction_for_the_hole's_images_already_included_eV": -0.03}}, {"line": "C 1s", "atom": "C6", "which_is": "C in C4H12NSi, bonded to N and 3 C", "atoms_like_it_with_itself": 1, "bond_lengths_ang": {"N": [1.49], "C": [1.52, 1.52, 1.53]}, "height_over_the_clean_face's_outermost_heavy_atom_ang": 3.4, "doubt": "With a hole in every cell the work function is under 2 eV, so the species probably draws too many electrons. In one such test, putting the holes twice as far apart cut those by 30%, and the line by 0.11 eV.", "binding_energy_eV": {"r²SCAN": 287.73, "RPBE": 287.61, "PBEsol": 287.62}, "shifts": [{"from": "free SiH2(NHtBu)2's C bonded to N and 3 C", "eV": {"r²SCAN": -0.97, "RPBE": -1.1, "PBEsol": -0.99}, "initial-state_part_in_r²SCAN_eV": 0.63, "final-state_part_in_r²SCAN_eV": -1.6}], "in_r²SCAN": {"bader_charge_without_and_with_the_hole_e": [0.43, -0.72], "species'_gain_of_bader_electrons_with_the_hole": 0.52, "correction_for_the_hole's_images_already_included_eV": -0.08}}, {"line": "C 1s", "atom": "C7", "which_is": "C in C4H12NSi, bonded to 3 H and C", "atoms_like_it_with_itself": 3, "bond_lengths_ang": {"H": [1.09, 1.09, 1.09], "C": [1.52]}, "height_over_the_clean_face's_outermost_heavy_atom_ang": 3.6, "doubt": "With a hole in every cell the work function is under 2 eV, so the species probably draws too many electrons. In one such test, putting the holes twice as far apart cut those by 30%, and the line by 0.11 eV.", "binding_energy_eV": {"r²SCAN": 286.34, "RPBE": 286.22, "PBEsol": 286.14}, "shifts": [{"from": "free SiH2(NHtBu)2's C bonded to 3 H and C", "eV": {"r²SCAN": -1.11, "RPBE": -1.27, "PBEsol": -1.14}, "initial-state_part_in_r²SCAN_eV": 0.57, "final-state_part_in_r²SCAN_eV": -1.68}], "in_r²SCAN": {"bader_charge_without_and_with_the_hole_e": [0.05, -1.12], "species'_gain_of_bader_electrons_with_the_hole": 0.63, "range_of_the_like_atoms'_initial-state_shifts_from_this_one_eV": [-0.27, 0.04], "correction_for_the_hole's_images_already_included_eV": -0.02}}, {"line": "Ti 2p3/2", "atom": "Ti8", "which_is": "surface Ti bonded to 5 N, and to N of the species", "atoms_like_it_with_itself": 1, "bond_lengths_ang": {"N": [2.0, 2.06, 2.12, 2.13, 2.3], "species N": [2.39]}, "height_over_the_clean_face's_outermost_heavy_atom_ang": -0.1, "binding_energy_eV": {"r²SCAN": 454.73, "RPBE": 454.74, "PBEsol": 454.74}, "shifts": [{"from": "the substrate's own line", "eV": {"r²SCAN": 0.0, "RPBE": -0.02, "PBEsol": -0.02}, "initial-state_part_in_r²SCAN_eV": 0.09, "final-state_part_in_r²SCAN_eV": -0.09}], "in_r²SCAN": {"bader_charge_without_and_with_the_hole_e": [1.82, 1.44], "correction_for_the_hole's_images_already_included_eV": 0.0}}, {"line": "Ti 2p3/2", "atom": "Ti9", "which_is": "surface Ti bonded to 5 N, and to N of the species", "atoms_like_it_with_itself": 1, "bond_lengths_ang": {"N": [2.11, 2.12, 2.14, 2.16, 2.31], "species N": [1.97]}, "height_over_the_clean_face's_outermost_heavy_atom_ang": 0.2, "binding_energy_eV": {"r²SCAN": 455.27, "RPBE": 455.21, "PBEsol": 455.19}, "shifts": [{"from": "the substrate's own line", "eV": {"r²SCAN": 0.54, "RPBE": 0.45, "PBEsol": 0.43}, "initial-state_part_in_r²SCAN_eV": 0.55, "final-state_part_in_r²SCAN_eV": -0.01}], "in_r²SCAN": {"bader_charge_without_and_with_the_hole_e": [1.97, 1.59], "correction_for_the_hole's_images_already_included_eV": 0.0}}, {"line": "N 1s", "atom": "N10", "which_is": "surface N bonded to 5 Ti, and to Si of the species", "atoms_like_it_with_itself": 1, "bond_lengths_ang": {"Ti": [2.23, 2.23, 2.28, 2.3, 2.31], "species Si": [1.71]}, "height_over_the_clean_face's_outermost_heavy_atom_ang": 0.2, "binding_energy_eV": {"r²SCAN": 397.79, "RPBE": 397.73, "PBEsol": 397.9}, "shifts": [{"from": "the substrate's own line", "eV": {"r²SCAN": 0.57, "RPBE": 0.51, "PBEsol": 0.47}, "initial-state_part_in_r²SCAN_eV": 0.21, "final-state_part_in_r²SCAN_eV": 0.36}], "in_r²SCAN": {"bader_charge_without_and_with_the_hole_e": [-2.11, -1.68], "correction_for_the_hole's_images_already_included_eV": 0.0}}], "agreement_of_the_functionals": {"shifts_whose_sign_they_agree_on": 11, "shifts_whose_sign_they_disagree_on": 0, "other_shifts_within_0.1_eV_of_zero_in_one_or_more": 1, "their_mean_span": "0.14 eV, or 11% of the shifts' mean size"}, "clean_face's_top_atoms'_binding_energies_in_r²SCAN_eV": ["N bonded to 5 Ti, 0.0 Å deep: 396.83", "Ti bonded to 5 N, 0.2 Å deep: 454.80", "N bonded to 6 Ti, 2.2 Å deep: 397.44", "Ti bonded to 6 N, 2.2 Å deep: 454.55"], "structure": {"about": "In Å, with z along the outward normal. The atoms with lines are numbered, and the rest of the species and the slab's nearest atoms follow.", "cell_ang": [[10.77, 0.0, 0.0], [0.0, 10.77, 0.0], [0.0, 0.0, 22.0]], "atoms": ["Si1 0.00 0.00 0.00", "N2 2.84 -3.61 0.29", "C3 2.43 -4.45 1.40", "N4 1.46 0.89 0.38", "C5 3.65 -5.25 1.90", "C6 2.35 0.70 1.57", "C7 3.15 1.99 1.74", "Ti8 1.98 0.75 -1.94", "Ti9 2.69 -3.47 -1.67", "N10 -0.26 0.31 -1.66", "H 0.31 -1.47 0.22", "H -1.18 0.31 0.87", "C 3.30 -0.46 1.30", "C 1.51 0.43 2.81", "H 4.01 -0.18 0.52", "H 3.86 -0.70 2.21", "H 2.75 -1.35 0.99", "H 2.49 2.84 1.94", "H 3.85 1.90 2.58", "H 3.73 2.20 0.84", "H 2.15 0.34 3.70", "H 0.95 -0.50 2.71", "H 0.80 1.25 2.99", "H 1.28 1.89 0.26", "C 1.89 -3.60 2.56", "C 1.33 -5.42 0.97", "H 4.04 -5.89 1.10", "H 4.44 -4.57 2.21", "H 3.40 -5.89 2.76", "H 2.65 -2.89 2.90", "H 1.03 -3.02 2.22", "H 1.59 -4.21 3.41", "H 1.73 -6.15 0.26", "H 0.50 -4.87 0.52", "H 0.94 -5.98 1.83", "H 3.69 -3.12 0.57", "N 3.94 1.13 -1.84", "N 1.84 0.70 -4.00", "N 3.09 -5.53 -1.93", "N 4.75 -3.02 -1.88", "N 1.42 2.79 -1.86", "N 2.26 -1.36 -1.89", "N 0.60 -3.87 -1.87", "Ti -2.42 -0.13 -2.01", "Ti -0.68 2.47 -2.02", "Ti 0.20 -1.90 -1.98", "Ti -0.22 0.29 -3.97", "N 2.67 -3.43 -3.98", "Ti 1.02 -5.90 -2.00", "Ti 4.34 -0.97 -2.01", "Ti 3.89 1.11 -4.01", "Ti 3.51 3.21 -2.03", "Ti 1.43 2.76 -4.00", "N -2.72 1.95 -1.85", "Ti 2.24 -1.38 -3.99", "Ti 5.15 -5.09 -2.02", "N -1.90 -2.19 -1.84", "Ti 3.07 -5.48 -4.04", "Ti 4.70 -3.03 -4.02", "N -2.30 -0.12 -4.00"]}, "run_times": ["the ground state of a slab in VASP, in PBEsol and then RPBE and then r²SCAN (137 atoms): 4,338 s on 16 vCPUs (Intel Xeon).", "a core hole of a slab in VASP, in PBEsol and then RPBE and then r²SCAN, 10 runs (137 atoms): 2,666 to 5,635 s each on 16 vCPUs (AMD EPYC, Intel Xeon)."]}